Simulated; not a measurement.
{"formula": "Sr2MnGe2O7", "space_group": "P-42_1m", "property": "infrared spectrum", "method": {"name": "r²SCAN+U (U = 1.7 eV on Mn), from the harmonic vibrations at Γ and the Born charges, with those charges from Berry phases, and with the electronic permittivity in HSE06", "program": "dft", "known_error": "In our tests of r²SCAN on 200 measured infrared and Raman lines of 41 crystals, half of the frequencies were within 1.6% and nine in ten within 7%, soft ones worst, but no intensity was compared with a measurement; none of those tests was on a magnet."}, "notes": ["In our tests HSE06's electronic permittivity was 5% below the measured one in MnO, and 7 to 25% below PBEsol+U's in four oxides.", "By symmetry, the optical modes are 10A1 + 7B1, seen in Raman spectra alone; 10B2 + 18E, seen in both Raman and infrared spectra; and 6A2, seen in neither.", "The lines are at their harmonic, transverse frequencies. Stability away from Γ wasn't calculated. Intensities are areas, averaged over directions and for a mole of the formula as it's written. A relative one has the largest as 100, and is null where symmetry forbids the line. Brackets give the direction of the field that is absorbed. Only the main shares of the kinetic energy are given. A line with no motion named may still stretch bonds.", "The remaining notes are on the crystal's structure and ground state.", "In our tests on oxides of divalent Mn or Ni, the gap in r²SCAN with a U was mostly too narrow, by up to 1.8 eV.", "r²SCAN+U can choose the wrong magnetic order, or give one to a crystal that really has none."], "caution": "Some of these results are doubtful; see the notes after them.", "structure": {"cell": {"a": 8.294, "c": 5.32}, "sites": [["Sr", "4e", 0.1661, 0.6661, 0.4939], ["Mn", "2a", 0, 0, 0], ["Ge", "4e", 0.359, 0.859, 0.0565], ["O", "2c", 0, 0.5, 0.8127], ["O", "4e", 0.3614, 0.8614, 0.7327], ["O", "8f", 0.0806, 0.1843, 0.7835]], "relaxed_in": "r²SCAN+U (U = 1.7 eV on Mn)", "starting_structure": "a calculated one from the Materials Project"}, "values": {"infrared_active_lines": 28, "strongest_line_cm-1": 309, "its_intensity_km_per_mol": 1296, "total_intensity_km_per_mol": 5889, "highest_polar_longitudinal_frequency_cm-1": 867, "lines": [{"frequency_cm-1": 59, "symmetry": "A2", "relative_intensity": null, "raman_active": false, "kinetic_energy": "Sr 63%, O 31%"}, {"frequency_cm-1": 60, "symmetry": "B1", "relative_intensity": null, "raman_active": true, "kinetic_energy": "Sr 85%"}, {"frequency_cm-1": 60, "symmetry": "E (⊥ c)", "relative_intensity": 0, "raman_active": true, "kinetic_energy": "Sr 38%, O 36%, Ge 15%"}, {"frequency_cm-1": 96, "symmetry": "E (⊥ c)", "relative_intensity": 18, "raman_active": true, "kinetic_energy": "Sr 38%, Ge 28%, O 22%"}, {"frequency_cm-1": 98, "symmetry": "A1", "relative_intensity": null, "raman_active": true, "kinetic_energy": "Sr 98%"}, {"frequency_cm-1": 105, "symmetry": "B1", "relative_intensity": null, "raman_active": true, "kinetic_energy": "Ge 36%, O 32%, Mn 22%", "motion": "turns Ge₂O₇ groups"}, {"frequency_cm-1": 108, "symmetry": "E (⊥ c)", "relative_intensity": 2, "raman_active": true, "kinetic_energy": "Sr 46%, Ge 29%"}, {"frequency_cm-1": 109, "symmetry": "E (⊥ c)", "relative_intensity": 0, "raman_active": true, "kinetic_energy": "Sr 65%"}, {"frequency_cm-1": 128, "symmetry": "E (⊥ c)", "relative_intensity": 5, "raman_active": true, "kinetic_energy": "O 73%, Ge 20%"}, {"frequency_cm-1": 129, "symmetry": "B1", "relative_intensity": null, "raman_active": true, "kinetic_energy": "Mn 49%, O 38%"}, {"frequency_cm-1": 131, "symmetry": "A1", "relative_intensity": null, "raman_active": true, "kinetic_energy": "Sr 45%, Ge 32%, O 23%"}, {"frequency_cm-1": 135, "symmetry": "B2 (∥ c)", "relative_intensity": 10, "raman_active": true, "kinetic_energy": "Sr 64%, Mn 21%"}, {"frequency_cm-1": 139, "symmetry": "A2", "relative_intensity": null, "raman_active": false, "kinetic_energy": "Ge 39%, Sr 32%, O 29%", "motion": "turns Ge₂O₇ groups"}, {"frequency_cm-1": 149, "symmetry": "A1", "relative_intensity": null, "raman_active": true, "kinetic_energy": "Ge 47%, Sr 27%, O 26%", "motion": "shifts Ge₂O₇ groups"}, {"frequency_cm-1": 149, "symmetry": "B2 (∥ c)", "relative_intensity": 0, "raman_active": true, "kinetic_energy": "Mn 48%, Sr 26%"}, {"frequency_cm-1": 168, "symmetry": "E (⊥ c)", "relative_intensity": 0, "raman_active": true, "kinetic_energy": "O 43%, Mn 30%"}, {"frequency_cm-1": 186, "symmetry": "E (⊥ c)", "relative_intensity": 13, "raman_active": true, "kinetic_energy": "Sr 54%, O 36%"}, {"frequency_cm-1": 199, "symmetry": "B2 (∥ c)", "relative_intensity": 13, "raman_active": true, "kinetic_energy": "Sr 61%, Ge 17%, O 17%"}, {"frequency_cm-1": 204, "symmetry": "A1", "relative_intensity": null, "raman_active": true, "kinetic_energy": "O 47%, Sr 28%, Ge 25%", "motion": "bends Ge₂O₇ groups"}, {"frequency_cm-1": 205, "symmetry": "A2", "relative_intensity": null, "raman_active": false, "kinetic_energy": "O 97%", "motion": "bends Ge₂O₇ groups"}, {"frequency_cm-1": 210, "symmetry": "B1", "relative_intensity": null, "raman_active": true, "kinetic_energy": "O 99%", "motion": "bends Ge₂O₇ groups"}, {"frequency_cm-1": 214, "symmetry": "B2 (∥ c)", "relative_intensity": 0, "raman_active": true, "kinetic_energy": "O 53%, Ge 43%", "motion": "bends Ge₂O₇ groups"}, {"frequency_cm-1": 222, "symmetry": "E (⊥ c)", "relative_intensity": 7, "raman_active": true, "kinetic_energy": "Mn 43%, Ge 29%, O 25%"}, {"frequency_cm-1": 238, "symmetry": "E (⊥ c)", "relative_intensity": 3, "raman_active": true, "kinetic_energy": "O 78%, Mn 16%", "motion": "bends Ge₂O₇ groups"}, {"frequency_cm-1": 252, "symmetry": "A1", "relative_intensity": null, "raman_active": true, "kinetic_energy": "O 97%", "motion": "bends Ge₂O₇ groups"}, {"frequency_cm-1": 269, "symmetry": "E (⊥ c)", "relative_intensity": 1, "raman_active": true, "kinetic_energy": "O 70%, Mn 16%", "motion": "bends Ge₂O₇ groups"}, {"frequency_cm-1": 274, "symmetry": "B2 (∥ c)", "relative_intensity": 1, "raman_active": true, "kinetic_energy": "O 73%, Ge 19%", "motion": "bends Ge₂O₇ groups"}, {"frequency_cm-1": 297, "symmetry": "B1", "relative_intensity": null, "raman_active": true, "kinetic_energy": "O 67%, Ge 32%", "motion": "bends Ge₂O₇ groups"}, {"frequency_cm-1": 304, "symmetry": "A2", "relative_intensity": null, "raman_active": false, "kinetic_energy": "O 62%, Ge 33%", "motion": "bends Ge₂O₇ groups"}, {"frequency_cm-1": 309, "symmetry": "E (⊥ c)", "relative_intensity": 100, "raman_active": true, "kinetic_energy": "O 75%, Ge 24%", "motion": "bends Ge₂O₇ groups"}, {"frequency_cm-1": 359, "symmetry": "A1", "relative_intensity": null, "raman_active": true, "kinetic_energy": "O 66%, Ge 33%", "motion": "bends Ge₂O₇ groups"}, {"frequency_cm-1": 394, "symmetry": "E (⊥ c)", "relative_intensity": 9, "raman_active": true, "kinetic_energy": "O 91%", "motion": "bends Ge₂O₇ groups"}, {"frequency_cm-1": 401, "symmetry": "B2 (∥ c)", "relative_intensity": 2, "raman_active": true, "kinetic_energy": "O 88%", "motion": "bends Ge₂O₇ groups"}, {"frequency_cm-1": 413, "symmetry": "B1", "relative_intensity": null, "raman_active": true, "kinetic_energy": "O 76%, Mn 20%", "motion": "bends Ge₂O₇ groups"}, {"frequency_cm-1": 437, "symmetry": "E (⊥ c)", "relative_intensity": 10, "raman_active": true, "kinetic_energy": "O 72%, Mn 20%", "motion": "stretches Mn–O"}, {"frequency_cm-1": 442, "symmetry": "A2", "relative_intensity": null, "raman_active": false, "kinetic_energy": "O 98%", "motion": "bends Ge₂O₇ groups"}, {"frequency_cm-1": 463, "symmetry": "A1", "relative_intensity": null, "raman_active": true, "kinetic_energy": "O 81%, Ge 18%"}, {"frequency_cm-1": 476, "symmetry": "B2 (∥ c)", "relative_intensity": 18, "raman_active": true, "kinetic_energy": "O 72%, Ge 21%", "motion": "bends Ge₂O₇ groups"}, {"frequency_cm-1": 486, "symmetry": "E (⊥ c)", "relative_intensity": 0, "raman_active": true, "kinetic_energy": "O 78%", "motion": "bends Ge₂O₇ groups"}, {"frequency_cm-1": 503, "symmetry": "B2 (∥ c)", "relative_intensity": 34, "raman_active": true, "kinetic_energy": "O 74%, Ge 24%", "motion": "stretches Ge–O symmetrically"}, {"frequency_cm-1": 514, "symmetry": "A1", "relative_intensity": null, "raman_active": true, "kinetic_energy": "O 81%, Ge 19%"}, {"frequency_cm-1": 710, "symmetry": "E (⊥ c)", "relative_intensity": 96, "raman_active": true, "kinetic_energy": "O 91%", "motion": "stretches Ge–O"}, {"frequency_cm-1": 712, "symmetry": "E (⊥ c)", "relative_intensity": 34, "raman_active": true, "kinetic_energy": "O 83%, Ge 17%", "motion": "stretches Ge–O antisymmetrically"}, {"frequency_cm-1": 718, "symmetry": "B1", "relative_intensity": null, "raman_active": true, "kinetic_energy": "O 84%, Ge 16%", "motion": "stretches Ge–O antisymmetrically"}, {"frequency_cm-1": 765, "symmetry": "B2 (∥ c)", "relative_intensity": 15, "raman_active": true, "kinetic_energy": "O 95%", "motion": "stretches Ge–O symmetrically"}, {"frequency_cm-1": 768, "symmetry": "A1", "relative_intensity": null, "raman_active": true, "kinetic_energy": "O 95%", "motion": "stretches Ge–O symmetrically"}, {"frequency_cm-1": 770, "symmetry": "E (⊥ c)", "relative_intensity": 3, "raman_active": true, "kinetic_energy": "O 82%, Ge 18%", "motion": "stretches Ge–O antisymmetrically"}, {"frequency_cm-1": 781, "symmetry": "B2 (∥ c)", "relative_intensity": 43, "raman_active": true, "kinetic_energy": "O 79%, Ge 20%", "motion": "stretches Ge–O antisymmetrically"}, {"frequency_cm-1": 782, "symmetry": "A2", "relative_intensity": null, "raman_active": false, "kinetic_energy": "O 83%, Ge 17%", "motion": "stretches Ge–O antisymmetrically"}, {"frequency_cm-1": 789, "symmetry": "A1", "relative_intensity": null, "raman_active": true, "kinetic_energy": "O 82%, Ge 18%", "motion": "stretches Ge–O antisymmetrically"}, {"frequency_cm-1": 856, "symmetry": "E (⊥ c)", "relative_intensity": 15, "raman_active": true, "kinetic_energy": "O 95%", "motion": "stretches Ge–O antisymmetrically"}]}, "ground_state": {"method": "r²SCAN+U", "program": "dft", "energy_above_hull_meV_per_atom": 0, "magnetic_order": "antiferromagnetic"}, "notes_on_the_results": {"notes": ["The second strongest line, at 710 cm⁻¹, is 96% as strong as the strongest, so a small error could make them change places.", "The Born charges, as means over directions and each element's atoms, are 2.49 for Sr, 2.04 for Mn, 2.92 for Ge and −1.84 for O."]}, "run_times": {"this_property": ["r²SCAN+U finite-difference Γ-point phonons with their ground state (24 atoms, 54 k-points, spin-polarised): 2.1 min on one H100 GPU.", "r²SCAN+U single point with Berry-phase polarisation, 14 runs (24 atoms, 96 k-points, spin-polarised): 71 s to 4.7 min each on 16 vCPUs, summing to 40 min.", "r²SCAN+U single point with Berry-phase polarisation, 10 runs (24 atoms, 96 k-points, spin-polarised): 17 to 18 s each on one H100 GPU, summing to 2.9 min.", "HSE06 single point (24 atoms, 16 k-points, spin-polarised): 68 s on 16 vCPUs (Intel Xeon).", "HSE06 DFPT permittivity and Born charges with their ground state (24 atoms, 16 k-points, spin-polarised): 11 min on 32 vCPUs (Intel Xeon).", "Together these used 17 vCPU-hours and 5.0 min of an H100."]}}